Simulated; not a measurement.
{"formula": "C", "crystal": "diamond", "space_group": "Fd-3m", "property": "how much a point defect lowers the lattice thermal conductivity", "of": {"defect": "Be on C's site", "site": "8a (0.125, 0.125, 0.125)", "charge": 1, "unpaired_electrons": 3, "guest's_distance_from_that_site_in_r²SCAN_Å": 0.02, "masses_amu": {"Be": 9.0, "C": 12.0}, "1e20_per_cm3_as_percent_of_the_atoms": 0.056}, "series": ["Defects on C's site in diamond, at a charge of +1, as scatterers of heat", "Be on C's site in diamond, at each charge, as a scatterer of heat", "Be on C's site in different crystals, at a charge of +1, as a scatterer of heat"], "method": {"programs": "VASP 6.6.1 for the forces, phono3py 4.13 for three-phonon scattering and the Boltzmann equation, FourPhonon 1.3 for four-phonon scattering, and our own scripts for the sum over the three lowest branches, isotope scattering (by Tamura's formula), relaxations, force constants and T-matrix", "steps": ["The defect's spin and starting structure were taken from a separate search of ours in VASP, among several structures. By that search's energies in r²SCAN, set against HSE06's band edges, this is its stable charge for Fermi levels from 0 to 0.65 eV above the valence-band top, in a gap of 5.3 eV.", "It was relaxed in r²SCAN in supercells of 64 and 216 sites, and from r²SCAN's structure in HSE06 and in PBEsol in 64, each at that method's own lattice constants, in a uniform background charge, with its spin held. Since one k-point can distort a defect in the small supercell, r²SCAN relaxed it there with 4 symmetric ones, and the force that one alone then leaves was taken out of the other two methods' relaxations. Its distances and stretching constants are given for the large supercell in r²SCAN, and for the small one in the other two. ", "In each of those, force constants were calculated for the guest and its first neighbours, and for any far-moved or spin-bearing atoms and their neighbours, by moves of ±0.02 Å, with symmetry used for equivalent atoms. In r²SCAN's small supercell that was done for the nearest 17 atoms, out to about the second neighbours, and every method takes the outer ones' part from there. HSE06 and PBEsol take the change from the small supercell to the large one from r²SCAN. Further out, to about 7 Å, the change in the force constants comes from the defect's strain and the pure crystal's third-order constants.", "Each phonon's rate of scattering is the T-matrix's, which holds to all orders for one defect in an endless crystal (after Mingo and others, 2010). It's averaged over the defect's orientations, multiplied by the concentration, and added to the phonon's other rates. A rate that is given for a frequency is a weighted mean over the phonons within about 12% of it, each scaled to it as the fourth power (or within about 20% and as the square, for the pure crystal's). So near a sharp resonance it can be far from the rate at that very frequency. Mass and bonds interfere, so their separate parts don't add up to the whole. A resonance here is a frequency at which one scattering channel's phase shift rises through an odd multiple of π/2, where that channel scatters as strongly as it can. It may be sharp or very broad, and is counted only if the shift goes on by at least 0.1π before it falls back. The shifts are found with the crystal's spectrum smoothed over about 0.2% of its highest frequency, so a resonance that needs a sharper feature of that spectrum, such as a flat band's edge, isn't counted. In 200 tests on coarser grids of frequencies and wavevectors, 96% gave the same result within 3%. In the others the lowest resonance moved by up to 60%, or was found on only one grid.", "The pure crystal was relaxed in each method, at 0 K and with no thermal expansion. HSE06's was relaxed in r²SCAN with the hybrid's change in the forces and stress added, as found in a supercell of 64 atoms.", "Its harmonic force constants come from moving each atom by ±0.02 Å, in r²SCAN in a supercell of 216 atoms. HSE06's and PBEsol's are those, plus the method's own difference from r²SCAN in 64 atoms. Each supercell has one k-point, away from Γ, and a cutoff of 420 eV.", "Its third- and fourth-order constants were fitted to the forces in small, randomly shaken supercells, in r²SCAN and in PBEsol. HSE06 has no fit of its own. It takes r²SCAN's, with the third order multiplied by 1.06, the ratio of the two methods' cubic forces in one shaken supercell.", "The conductivity is the lattice's alone, with three-phonon, four-phonon and natural isotope scattering, and is a mean over directions unless one is named. Relaxation times were summed over a mesh of 29,791 wavevectors, except in the three lowest branches, which our own script summed over 6,000 distinct ones that crowd towards Γ. There the three- and four-phonon rates are interpolated, with the three-phonon ones near Γ calculated on meshes two and four times as fine. For longer waves than were calculated, both are taken to fall as the square of the frequency. What the full solution of the Boltzmann equation adds to the relaxation times' result was taken from a mesh of 9,261 wavevectors, and the tunnelling between branches was added."], "known_error": "This method missed our pass mark against measurements at 300 K. For 11 impurities that give few free carriers, r²SCAN's added thermal resistivity is typically off by a factor of 1.6, either way, where the mark was 1.5. The worst three are off by 2.5 to 3, and the conductivity itself typically by 22%. Of 21 pairs of their samples that differ clearly, 15 are in the right order. A twelfth impurity gave no result. It's much worse for dopants that give free carriers. For five in Si, 3C-SiC and GaN, the measured added resistivity is typically four times r²SCAN's, and can be far more, probably because the carriers' own scattering is left out. So these values aren't those of a crystal with that many free carriers. The change in the force constants is cut off beyond the nearest atoms, in every method alike. Against r²SCAN's own forces for a frozen sound wave, on ten dopants, that put the bonds' part of the scattering off by about 10% in the middle of the acoustic band, and by a typical factor of 1.5 (2.7 at worst) at the lowest frequencies tested, either way. Against published calculations of 12 defects, r²SCAN's added resistivity is within 40% for nine. For three shallow dopants it's about two to four times smaller than theirs, which we haven't explained."}, "results": {"r²SCAN": {"mean_conductivity_at_300_K_without_free_carriers_W_per_m_K": {"pure": 2250, "1e17 per cm³": 2240, "1e18 per cm³": 2160, "1e19 per cm³": 1680, "1e20 per cm³": 816, "1e21 per cm³": 323}, "defects_per_cm3_that_lower_it_by": {"a tenth": 2.7e+18, "half": 4.2e+19}, "with_1e20_defects_per_cm3": {"fall_at_300_K_percent": 64, "added_thermal_resistivity_at_300_K_m_K_per_kW": 0.78, "conductivity_at_300_K_with_part_of_the_scattering_W_per_m_K": {"the change of mass alone": 2080, "the change of the bonds alone": 790}, "other_conductivities_W_per_m_K": {"at 200 K": {"pure": 4770, "with_defects": 1690}, "at 400 K": {"pure": 1540, "with_defects": 614}, "at 600 K": {"pure": 964, "with_defects": 474}, "with boundaries that limit free paths to 20 nm, at 300 K": {"pure": 77.9, "with_defects": 63.7}, "with boundaries that limit free paths to 100 nm, at 300 K": {"pure": 314, "with_defects": 181}, "with boundaries that limit free paths to 1000 nm, at 300 K": {"pure": 1220, "with_defects": 433}}, "below_which_half_of_the_heat_is_carried_by_relaxation_times_at_300_K": {"frequency_THz": {"pure": 14}, "free_path_nm": {"pure": 500}}, "mean_scattering_rates_of_phonons_at_300_K_per_ns": {"4 THz": {"by_the_defects": 0.26, "by_their_mass_alone": 0.0026, "by_their_bonds_alone": 0.26, "in_the_pure_crystal": 4.3}, "6 THz": {"by_the_defects": 1.4, "by_their_mass_alone": 0.014, "by_their_bonds_alone": 1.4, "in_the_pure_crystal": 8.7}, "8 THz": {"by_the_defects": 4.5, "by_their_mass_alone": 0.044, "by_their_bonds_alone": 4.5, "in_the_pure_crystal": 13}, "12 THz": {"by_the_defects": 30, "by_their_mass_alone": 0.25, "by_their_bonds_alone": 49, "in_the_pure_crystal": 19}, "16 THz": {"by_the_defects": 170, "by_their_mass_alone": 1.2, "by_their_bonds_alone": 150, "in_the_pure_crystal": 21}, "24 THz": {"by_the_defects": 100, "by_their_mass_alone": 5.5, "by_their_bonds_alone": 110, "in_the_pure_crystal": 40}}}, "lowest_resonance": {"frequency_THz": 15}, "the_guest's_neighbours": [{"to": "3 C", "distance_Å": 1.68, "stretching_constant_eV_per_Å2": 8.9}, {"to": "1 C", "distance_Å": 1.72, "stretching_constant_eV_per_Å2": 9.0}], "C's_neighbours_in_the_pure_crystal": [{"to": "4 C", "distance_Å": 1.54}], "principal_stiffnesses_against_moving_that_atom_alone_eV_per_Å2": {"Be": [17.4, 18.4, 18.4], "C in the pure crystal": [46.2, 46.2, 46.2]}}, "HSE06": {"mean_conductivity_at_300_K_without_free_carriers_W_per_m_K": {"pure": 2510, "1e17 per cm³": 2500, "1e18 per cm³": 2400, "1e19 per cm³": 1860, "1e20 per cm³": 912, "1e21 per cm³": 363}, "defects_per_cm3_that_lower_it_by": {"a tenth": 2.6e+18, "half": 4.2e+19}, "with_1e20_defects_per_cm3": {"fall_at_300_K_percent": 64, "added_thermal_resistivity_at_300_K_m_K_per_kW": 0.7, "conductivity_at_300_K_with_part_of_the_scattering_W_per_m_K": {"the change of mass alone": 2330, "the change of the bonds alone": 883}, "other_conductivities_W_per_m_K": {"at 200 K": {"pure": 5440, "with_defects": 1900}, "at 400 K": {"pure": 1700, "with_defects": 677}, "at 600 K": {"pure": 1060, "with_defects": 520}, "with boundaries that limit free paths to 20 nm, at 300 K": {"pure": 79.3, "with_defects": 64.9}, "with boundaries that limit free paths to 100 nm, at 300 K": {"pure": 323, "with_defects": 186}, "with boundaries that limit free paths to 1000 nm, at 300 K": {"pure": 1300, "with_defects": 452}}, "below_which_half_of_the_heat_is_carried_by_relaxation_times_at_300_K": {"frequency_THz": {"pure": 14}, "free_path_nm": {"pure": 580}}, "mean_scattering_rates_of_phonons_at_300_K_per_ns": {"4 THz": {"by_the_defects": 0.25, "by_their_mass_alone": 0.0025, "by_their_bonds_alone": 0.24, "in_the_pure_crystal": 3.3}, "6 THz": {"by_the_defects": 1.3, "by_their_mass_alone": 0.013, "by_their_bonds_alone": 1.3, "in_the_pure_crystal": 6.9}, "8 THz": {"by_the_defects": 4.3, "by_their_mass_alone": 0.042, "by_their_bonds_alone": 4.4, "in_the_pure_crystal": 11}, "12 THz": {"by_the_defects": 34, "by_their_mass_alone": 0.24, "by_their_bonds_alone": 64, "in_the_pure_crystal": 17}, "16 THz": {"by_the_defects": 170, "by_their_mass_alone": 1.1, "by_their_bonds_alone": 140, "in_the_pure_crystal": 19}, "24 THz": {"by_the_defects": 99, "by_their_mass_alone": 5.4, "by_their_bonds_alone": 110, "in_the_pure_crystal": 38}}}, "lowest_resonance": {"frequency_THz": 15}, "the_guest's_neighbours": [{"to": "1 C"}, {"to": "3 C", "distance_Å": 1.7, "stretching_constant_eV_per_Å2": 11.1}], "C's_neighbours_in_the_pure_crystal": [{"to": "4 C", "distance_Å": 1.53, "stretching_constant_eV_per_Å2": 15.6}], "principal_stiffnesses_against_moving_that_atom_alone_eV_per_Å2": {"Be": [18.8, 19.4, 19.4], "C in the pure crystal": [48.9, 48.9, 48.9]}}, "PBEsol": {"mean_conductivity_at_300_K_without_free_carriers_W_per_m_K": {"pure": 2220, "1e17 per cm³": 2210, "1e18 per cm³": 2140, "1e19 per cm³": 1680, "1e20 per cm³": 824, "1e21 per cm³": 320}, "defects_per_cm3_that_lower_it_by": {"a tenth": 3e+18, "half": 4.5e+19}, "with_1e20_defects_per_cm3": {"fall_at_300_K_percent": 63, "added_thermal_resistivity_at_300_K_m_K_per_kW": 0.76, "conductivity_at_300_K_with_part_of_the_scattering_W_per_m_K": {"the change of mass alone": 2070, "the change of the bonds alone": 794}, "other_conductivities_W_per_m_K": {"at 200 K": {"pure": 4770, "with_defects": 1690}, "at 400 K": {"pure": 1510, "with_defects": 619}, "at 600 K": {"pure": 934, "with_defects": 473}, "with boundaries that limit free paths to 20 nm, at 300 K": {"pure": 79.5, "with_defects": 65.1}, "with boundaries that limit free paths to 100 nm, at 300 K": {"pure": 319, "with_defects": 185}, "with boundaries that limit free paths to 1000 nm, at 300 K": {"pure": 1210, "with_defects": 440}}, "below_which_half_of_the_heat_is_carried_by_relaxation_times_at_300_K": {"frequency_THz": {"pure": 14}, "free_path_nm": {"pure": 490}}, "mean_scattering_rates_of_phonons_at_300_K_per_ns": {"4 THz": {"by_the_defects": 0.3, "by_their_mass_alone": 0.0028, "by_their_bonds_alone": 0.3, "in_the_pure_crystal": 4.1}, "6 THz": {"by_the_defects": 1.5, "by_their_mass_alone": 0.014, "by_their_bonds_alone": 1.5, "in_the_pure_crystal": 8.2}, "8 THz": {"by_the_defects": 5.1, "by_their_mass_alone": 0.047, "by_their_bonds_alone": 5.1, "in_the_pure_crystal": 13}, "12 THz": {"by_the_defects": 33, "by_their_mass_alone": 0.28, "by_their_bonds_alone": 52, "in_the_pure_crystal": 19}, "16 THz": {"by_the_defects": 160, "by_their_mass_alone": 1.3, "by_their_bonds_alone": 150, "in_the_pure_crystal": 22}, "24 THz": {"by_the_defects": 96, "by_their_mass_alone": 5.5, "by_their_bonds_alone": 110, "in_the_pure_crystal": 42}}}, "lowest_resonance": {"frequency_THz": 28}, "the_guest's_neighbours": [{"to": "1 C"}, {"to": "3 C", "distance_Å": 1.7, "stretching_constant_eV_per_Å2": 10.7}], "C's_neighbours_in_the_pure_crystal": [{"to": "4 C", "distance_Å": 1.54, "stretching_constant_eV_per_Å2": 14.2}], "principal_stiffnesses_against_moving_that_atom_alone_eV_per_Å2": {"Be": [18.6, 19.2, 19.2], "C in the pure crystal": [45.1, 45.1, 45.1]}}}, "structure": {"host": {"cell_in_Å": {"r²SCAN": {"a": 3.561}, "HSE06": {"a": 3.543}, "PBEsol": {"a": 3.555}}, "sites_in_r²SCAN": [["C", "8a", 0.125, 0.125, 0.125]], "origin_choice": 2, "starting_structure": "a measured one from the Crystallography Open Database"}, "the_guest's_place_in_r²SCAN_as_fractions_of_the_cell": [0.129, 0.121, 0.121], "nearby_atoms_in_r²SCAN_in_Å_from_the_guest_with_x_along_a_and_y_in_the_plane_of_a_and_b": [["Be", 0.0, 0.0, 0.0], ["C", 0.96, -0.96, 0.99], ["C", 0.96, 0.99, -0.96], ["C", -0.99, -0.96, -0.96], ["C", -0.99, 0.99, 0.99], ["C", -0.02, -1.77, -1.77], ["C", 1.77, 0.02, -1.77], ["C", 1.77, -1.77, 0.02], ["C", -1.8, -1.78, 0.01], ["C", 1.78, 1.8, 0.01], ["C", -0.01, 1.8, -1.78], ["C", -1.8, 0.01, -1.78], ["C", -0.01, -1.78, 1.8], ["C", 1.78, 0.01, 1.8], ["C", -0.01, 1.8, 1.8], ["C", -1.8, 0.01, 1.8], ["C", -1.8, 1.8, 0.01]]}, "notes": {"on all the methods": ["These values are for this defect alone, spread at random, with no clusters or precipitates. The higher concentrations may be far more than the crystal can dissolve.", "A charged defect comes with free carriers or with other defects that balance its charge, and their own scattering is left out, as is any heat that carriers conduct. For a shallow dopant, the free carriers can scatter more than the dopant does.", "Scattering by the defect's spin, or by its hopping between equivalent distortions, is left out.", "Spin–orbit coupling is left out.", "In r²SCAN, the added resistivity at 1e20 per cm³ changes by 0.77% without the finest mesh of wavevectors, by relaxation times, and by under 0.1% if the second neighbours' own force constants come from the strain alone.", "In the small supercell, one k-point leaves a force of up to 0.60 eV/Å in r²SCAN on the structure that was relaxed with several. So the defect feels its periodic images strongly there, and the other methods' differences from r²SCAN are less sure.", "The pure crystal's own force constants and scattering rates were calculated once beforehand, in 65 core-hours, which the runs below leave out.", "VASP prints its BRMIX warning once in a charged cell's first, rough run, since that starts from neutral atoms' density. That one is harmless."]}, "run_times": ["r²SCAN relaxation in VASP, 2 runs (64 to 216 atoms): 227 to 721 s each on 32 vCPUs (AMD EPYC, Intel Xeon).", "r²SCAN relaxation in VASP (64 atoms): 89 s on 16 vCPUs (Intel Xeon).", "r²SCAN force constants in VASP (64 atoms): 751 s on 16 vCPUs (Intel Xeon).", "the change in the force constants, and the supercell's stability, 4 runs: 1 to 2 s each on 4 vCPUs (AMD EPYC, Intel Xeon).", "r²SCAN force constants in VASP, 3 runs (216 atoms): 595 to 851 s each on 32 vCPUs (Intel Xeon).", "the T-matrix, and the Boltzmann equation in phono3py, 3 runs: 288 to 357 s each on 16 vCPUs (Intel Xeon).", "the scattering's phase shifts, for any resonances, 3 runs: 70 to 104 s each on 16 vCPUs (AMD EPYC).", "HSE06 relaxation in VASP (64 atoms): 323 s on 16 vCPUs (AMD EPYC).", "HSE06 single point, with the orbitals' phases, in VASP (64 atoms): 114 s on 16 vCPUs (AMD EPYC).", "HSE06 force constants in VASP (64 atoms): 1,638 s on 16 vCPUs (Intel Xeon).", "PBEsol relaxation in VASP (64 atoms): 49 s on 16 vCPUs (Intel Xeon).", "PBEsol force constants in VASP (64 atoms): 197 s on 16 vCPUs (AMD EPYC)."]}